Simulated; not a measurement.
{"material": "amorphous SiO₂/largely crystalline HfO₂ with an oxide layer of 75% Sc and 25% Nb", "family": "dipole layers between amorphous silica and largely crystalline hafnia", "design": {"dopant": "Sc", "codopant": "Nb", "share": 25}, "added_cations_1e14_per_cm2": {"Nb": 1.81, "Sc": 5.44}, "method": "Learned potentials made this structure. NEP89 quenched the two films, and PET-MAD relaxed them, and then, with every mass set to 25 u, melted the middle of the stack at 5000 K, held it at 3200 K for 4.5 ps, cooled it to 1400 K in 9 ps and then to 100 K, and relaxed it. r²SCAN at 500 eV (PAW, Γ point, dipole correction) then relaxed it for up to 12 steps, towards 0.12 eV/Å. Atoms tagged 0 stayed where the potentials put them, and those tagged 2 moved as one body. The undoped stacks' and crystalline oxides' values were calculated beforehand in the DFT code, with the same PAW files. A threshold shift is the vacuum step of a blank, which is the same stack with a layer of HfO₂, less this stack's.", "check_against_measurements": "This method missed its check: for six elements, differences between mean shifts were 0.32 V off, where 0.25 was allowed and predicting no change gives 0.44. That supports a large change's direction, and not its size. The other quantities are unchecked. No measured shift was compared for Nb. Measured with Sc alone, in other stacks: −0.05 V for a whole film of its oxide, with fixed charge taken out (Adachi et al., ECS Transactions 11(4), 157, 2007).", "limits": "There is no silicon channel, gate metal or fixed charge, and the layer was put at the interface by hand. The potentials have no explicit long-range electrostatics. PET-MAD's energies favour large dipoles more than r²SCAN's do, so it probably exaggerates differences between layers. The slab's free faces can set its gap. The melt's height is fixed by an assumed volume for each oxide, which the added thickness mostly repeats.", "note": "This is one small glass. Its step scatters from glass to glass by 0.6 to 1.2 V, depending on the layer, so only the mean of many is a prediction. A state's shares are as the DFT code divides it among the atoms, and another division would give other shares.", "zero_of_the_shifts": "The blank only adds HfO₂ to HfO₂, which should shift nothing, yet its vacuum step lies 0.26 ± 0.05 V from that of the stack with no layer, for an unknown cause. So the zero of these shifts is unsure by about that much, and those from the blank were mostly more negative than the measured ones. This layer's mean shift is negative from the blank and positive from the stack with no layer, so the calculation doesn't show which way it moves a threshold.", "threshold_shift_of_all_cells_V": {"mean": -0.209, "standard_error": 0.058, "cells": 128, "mean_from_the_stack_with_no_layer": 0.055}, "r2SCAN": {"vacuum_step_hafnia_less_silica_eV": -2.17, "slab_gap_eV": 3.486, "highest_filled_state_shares": {"O": 0.95, "Si": 0.04, "Hf": 0.0, "Sc": 0.01, "Nb": 0.0}, "lowest_empty_state_shares": {"O": 0.32, "Si": 0.01, "Hf": 0.02, "Sc": 0.06, "Nb": 0.59}, "threshold_shift_V": 0.226, "largest_force_left_eV_per_angstrom": 0.12, "dopants": {"Nb": {"effective_coordination_number": 4.28, "oxygen_bond_angstrom": 1.882, "share_of_its_oxygens_on_Si": 0.33, "share_of_its_oxygens_on_Hf": 0.67}, "Sc": {"effective_coordination_number": 4.7, "oxygen_bond_angstrom": 2.058, "share_of_its_oxygens_on_Si": 0.32, "share_of_its_oxygens_on_Hf": 0.75}}, "Si_O_Si_bridges": 40, "oxygens_on_one_Si": 16, "O_O_bonds": 0}, "structure_from_the_learned_potentials": {"cell_angstrom": [10.5, 10.5, 29.0], "elements": "O O O O O Si Si O Si Si Si Si O O O O O O Si O O O Si O Si Si O Si Si O O O O O O Si O O O O Si O O O O Si Si Si O O O Si Si Si O O O O O O O Si O O O Si O O Si Si O O Hf Hf O Hf Hf O Hf O O O O O Hf O O O O Hf O O Hf Hf Hf Hf Hf O Hf O O Hf Hf O O O O O O O O Hf O O Hf O Hf O O O O O Hf O O Hf O O O O O Hf O O O O Hf O Hf O O O Hf O Sc O Sc O Sc O O O O O O O O O O O Sc Sc O Nb Sc Nb", "tags": "1110001010101101001111000100110001011100111010110101001111011100011100002121211222111211111221211111222121112222222222212111111221222111211212221111111111111111111111", "positions_angstrom": [[7.522, 0.511, 10.024], [3.537, 8.266, 10.692], [8.372, 7.741, 12.396], [3.056, 2.138, 5.328], [9.836, 2.84, 7.62], [6.588, 8.017, 8.577], [8.656, 6.212, 11.897], [6.633, 6.939, 7.373], [2.693, 8.215, 9.338], [5.746, 5.693, 6.885], [5.11, 2.392, 11.422], [9.728, 3.36, 6.066], [9.46, 9.407, 10.555], [1.867, 8.483, 15.888], [7.892, 8.933, 8.423], [8.874, 1.16, 16.717], [4.562, 0.267, 6.495], [6.863, 2.815, 7.56], [5.927, 6.717, 11.334], [9.335, 1.376, 11.582], [6.621, 2.0, 12.032], [6.518, 7.452, 10.044], [1.737, 2.535, 6.161], [1.404, 1.349, 7.238], [3.181, 6.99, 6.741], [0.689, 6.262, 10.04], [0.522, 5.616, 8.57], [4.098, 9.515, 7.362], [9.157, 9.154, 12.147], [3.131, 9.556, 12.82], [2.936, 9.624, 8.513], [5.341, 8.984, 8.251], [10.031, 4.957, 6.191], [1.599, 1.049, 12.047], [1.696, 6.51, 6.339], [0.378, 1.863, 11.357], [3.517, 1.17, 14.086], [3.169, 7.039, 13.235], [3.284, 7.019, 8.375], [5.412, 4.876, 8.246], [3.092, 0.663, 12.616], [0.562, 1.818, 9.74], [4.597, 5.91, 11.155], [1.871, 3.975, 6.93], [4.284, 3.464, 12.257], [6.883, 3.196, 5.966], [3.776, 8.212, 12.272], [1.886, 2.016, 17.611], [3.531, 8.483, 6.239], [5.477, 8.048, 12.355], [0.426, 2.668, 5.206], [5.624, 7.277, 17.807], [5.512, 3.273, 8.361], [0.095, 1.511, 8.193], [1.703, 5.512, 11.024], [7.131, 5.691, 11.718], [1.171, 7.817, 9.734], [4.734, 8.892, 15.044], [6.562, 4.777, 5.836], [4.212, 1.025, 11.477], [3.784, 10.311, 17.549], [8.628, 10.064, 9.267], [9.449, 0.382, 8.095], [4.343, 6.039, 6.16], [8.344, 2.953, 5.358], [7.766, 0.972, 11.572], [5.44, 2.821, 9.891], [8.79, 5.395, 17.368], [0.892, 5.282, 7.031], [4.426, 1.811, 6.119], [4.299, 2.592, 7.542], [5.72, 2.302, 5.271], [7.41, 1.853, 23.364], [0.219, 3.634, 19.721], [2.157, 0.71, 23.784], [10.382, 7.766, 19.665], [3.909, 1.86, 23.364], [6.482, 8.627, 17.633], [7.907, 6.14, 15.58], [2.154, 5.963, 23.792], [0.406, 3.113, 21.785], [9.157, 8.403, 23.733], [5.91, 4.365, 20.165], [9.253, 5.364, 13.115], [4.046, 0.257, 19.506], [5.661, 0.709, 23.787], [2.068, 5.703, 16.658], [1.945, 7.674, 19.127], [0.479, 5.642, 18.763], [7.399, 2.194, 19.727], [9.591, 1.958, 19.576], [0.404, 5.638, 21.977], [3.904, 7.113, 23.362], [2.008, 9.22, 17.753], [9.157, 9.771, 22.255], [6.619, 8.794, 14.224], [7.402, 5.312, 18.944], [7.319, 3.321, 18.173], [7.577, 2.04, 15.659], [8.98, 4.452, 20.158], [9.154, 5.961, 23.794], [0.406, 1.856, 23.365], [5.658, 9.774, 22.259], [5.509, 2.619, 15.965], [5.656, 5.965, 23.791], [8.542, 7.056, 19.449], [6.511, 0.333, 15.053], [0.39, 3.765, 15.112], [7.409, 0.388, 21.966], [5.656, 3.152, 23.739], [9.158, 3.148, 23.747], [2.156, 9.777, 22.255], [2.153, 8.404, 23.727], [0.406, 8.364, 21.775], [7.407, 7.11, 23.364], [0.406, 0.391, 21.969], [9.156, 4.52, 22.272], [7.416, 3.111, 21.786], [5.653, 8.406, 23.733], [2.834, 2.019, 18.937], [3.907, 8.365, 21.775], [9.247, 9.43, 20.135], [0.148, 5.063, 16.686], [2.269, 4.444, 20.09], [6.392, 6.842, 14.542], [7.26, 8.807, 19.54], [6.391, 5.998, 17.081], [7.411, 8.36, 21.777], [3.906, 5.638, 21.978], [2.296, 9.994, 19.972], [3.91, 0.391, 21.971], [5.657, 4.526, 22.269], [2.158, 3.151, 23.739], [10.448, 8.855, 17.944], [4.091, 4.482, 17.971], [7.561, 0.327, 18.963], [0.405, 7.112, 23.361], [10.069, 6.506, 15.418], [2.563, 5.897, 18.553], [9.155, 0.704, 23.785], [5.977, 6.904, 19.362], [7.408, 5.637, 21.978], [2.154, 4.524, 22.268], [3.908, 3.113, 21.782], [9.547, 0.339, 18.35], [8.297, 8.365, 15.279], [3.224, 5.129, 12.224], [5.367, 1.775, 19.788], [3.471, 7.265, 15.301], [7.802, 10.105, 12.541], [10.309, 9.188, 13.25], [1.117, 0.605, 17.488], [5.526, 9.585, 20.188], [8.078, 4.128, 15.109], [9.658, 6.271, 10.65], [4.029, 7.285, 17.452], [0.791, 3.228, 17.79], [8.79, 1.983, 14.041], [3.983, 5.09, 14.915], [2.772, 2.468, 16.32], [4.556, 0.396, 15.553], [10.306, 8.456, 15.113], [0.3, 3.246, 12.231], [9.667, 3.593, 13.781], [4.203, 3.398, 19.758], [4.125, 3.821, 16.19]]}, "structure_after_r2SCAN": {"cell_angstrom": [10.5, 10.5, 29.0], "elements": "O O O O O Si Si O Si Si Si Si O O O O O O Si O O O Si O Si Si O Si Si O O O O O O Si O O O O Si O O O O Si Si Si O O O Si Si Si O O O O O O O Si O O O Si O O Si Si O O Hf Hf O Hf Hf O Hf O O O O O Hf O O O O Hf O O Hf Hf Hf Hf Hf O Hf O O Hf Hf O O O O O O O O Hf O O Hf O Hf O O O O O Hf O O Hf O O O O O Hf O O O O Hf O Hf O O O Hf O Sc O Sc O Sc O O O O O O O O O O O Sc Sc O Nb Sc Nb", "tags": "1110001010101101001111000100110001011100111010110101001111011100011100002121211222111211111221211111222121112222222222212111111221222111211212221111111111111111111111", "positions_angstrom": [[7.508, 0.51, 10.003], [3.621, 8.261, 10.637], [8.433, 7.84, 12.347], [3.056, 2.138, 5.328], [9.836, 2.84, 7.62], [6.588, 8.017, 8.577], [8.703, 6.292, 11.92], [6.633, 6.939, 7.373], [2.709, 8.217, 9.332], [5.746, 5.693, 6.885], [5.125, 2.401, 11.403], [9.728, 3.36, 6.066], [9.515, 9.457, 10.501], [2.096, 8.659, 15.76], [7.892, 8.933, 8.423], [9.135, 1.254, 16.557], [4.562, 0.267, 6.495], [6.863, 2.815, 7.56], [5.977, 6.732, 11.333], [9.345, 1.431, 11.492], [6.63, 2.003, 12.026], [6.57, 7.43, 10.03], [1.737, 2.535, 6.161], [1.404, 1.349, 7.238], [3.181, 6.99, 6.741], [0.745, 6.246, 10.044], [0.522, 5.616, 8.57], [4.098, 9.515, 7.362], [9.248, 9.235, 12.091], [3.106, 9.6, 12.708], [2.936, 9.624, 8.513], [5.341, 8.984, 8.251], [10.031, 4.957, 6.191], [1.606, 1.193, 12.075], [1.696, 6.51, 6.339], [0.383, 1.942, 11.31], [3.611, 1.178, 14.01], [3.221, 7.113, 13.174], [3.284, 7.019, 8.375], [5.412, 4.876, 8.246], [3.105, 0.713, 12.557], [0.611, 1.834, 9.711], [4.667, 5.9, 11.172], [1.871, 3.975, 6.93], [4.306, 3.453, 12.266], [6.883, 3.196, 5.966], [3.835, 8.277, 12.212], [2.148, 2.213, 17.443], [3.531, 8.483, 6.239], [5.531, 8.098, 12.3], [0.426, 2.668, 5.206], [5.903, 7.467, 17.626], [5.512, 3.273, 8.361], [0.095, 1.511, 8.193], [1.781, 5.512, 11.011], [7.2, 5.735, 11.732], [1.202, 7.813, 9.768], [4.901, 8.976, 14.889], [6.562, 4.777, 5.836], [4.213, 1.045, 11.399], [4.049, 10.469, 17.404], [8.623, 10.074, 9.246], [9.449, 0.382, 8.095], [4.343, 6.039, 6.16], [8.344, 2.953, 5.358], [7.788, 1.013, 11.524], [5.478, 2.842, 9.892], [9.06, 5.479, 17.144], [0.892, 5.282, 7.031], [4.426, 1.811, 6.119], [4.299, 2.592, 7.542], [5.72, 2.302, 5.271], [7.693, 2.082, 23.173], [0.486, 3.855, 19.543], [2.44, 0.939, 23.592], [10.648, 7.967, 19.467], [4.192, 2.089, 23.172], [6.712, 8.845, 17.442], [8.179, 6.232, 15.34], [2.437, 6.192, 23.6], [0.689, 3.342, 21.594], [9.44, 8.632, 23.542], [6.182, 4.593, 19.973], [9.233, 5.554, 13.254], [4.315, 0.466, 19.348], [5.944, 0.938, 23.596], [2.367, 5.89, 16.455], [2.202, 7.872, 18.942], [0.76, 5.849, 18.56], [7.665, 2.378, 19.571], [9.857, 2.185, 19.415], [0.687, 5.868, 21.786], [4.188, 7.342, 23.17], [2.268, 9.423, 17.595], [9.44, 10.0, 22.064], [6.803, 8.861, 14.116], [7.684, 5.508, 18.738], [7.559, 3.484, 18.017], [7.754, 2.073, 15.552], [9.263, 4.696, 19.972], [9.438, 6.19, 23.603], [0.689, 2.085, 23.173], [5.941, 10.003, 22.067], [5.692, 2.664, 15.835], [5.94, 6.194, 23.6], [8.822, 7.268, 19.195], [6.709, 0.379, 14.949], [0.536, 3.91, 14.969], [7.692, 0.617, 21.775], [5.939, 3.381, 23.547], [9.441, 3.377, 23.556], [2.439, 10.006, 22.064], [2.436, 8.633, 23.536], [0.689, 8.594, 21.583], [7.69, 7.339, 23.172], [0.689, 0.62, 21.778], [9.439, 4.749, 22.081], [7.699, 3.34, 21.594], [5.936, 8.635, 23.542], [3.131, 2.219, 18.741], [4.19, 8.594, 21.584], [9.532, 9.638, 19.945], [0.435, 5.249, 16.512], [2.56, 4.667, 19.9], [6.592, 6.903, 14.412], [7.524, 9.014, 19.334], [6.695, 6.2, 16.918], [7.694, 8.589, 21.586], [4.189, 5.867, 21.787], [2.564, 10.208, 19.812], [4.193, 0.62, 21.78], [5.94, 4.755, 22.078], [2.442, 3.38, 23.548], [10.696, 9.055, 17.745], [4.358, 4.654, 17.753], [7.828, 0.529, 18.79], [0.688, 7.341, 23.17], [10.372, 6.697, 15.283], [2.853, 6.098, 18.355], [9.438, 0.934, 23.594], [6.267, 7.118, 19.184], [7.692, 5.866, 21.786], [2.437, 4.753, 22.076], [4.192, 3.342, 21.59], [9.835, 0.541, 18.209], [8.492, 8.427, 15.168], [3.292, 5.148, 12.248], [5.636, 1.981, 19.656], [3.63, 7.365, 15.178], [7.882, 10.162, 12.504], [10.415, 9.3, 13.167], [1.381, 0.804, 17.352], [5.806, 9.803, 20.002], [8.176, 4.126, 15.002], [9.736, 6.251, 10.709], [4.302, 7.438, 17.302], [1.067, 3.424, 17.634], [8.968, 2.015, 13.941], [4.192, 5.162, 14.671], [2.977, 2.651, 16.122], [4.75, 0.457, 15.422], [10.5, 8.645, 15.062], [0.226, 3.383, 12.08], [9.734, 3.68, 13.718], [4.493, 3.611, 19.561], [4.367, 3.944, 15.988]]}, "run_times": ["melt and quench of 2 cells with the learned potential PET-MAD, 64 runs (166 atoms): 2,977 to 4,756 s each on 4 vCPUs (AMD EPYC, Intel Xeon).", "r²SCAN relaxation, 128 runs (166 atoms): 106 to 1,069 s each on 16 vCPUs (AMD EPYC, Intel Xeon).", "HSE06 single point, 4 runs (166 atoms): 467 to 502 s each on 16 vCPUs (AMD EPYC)."]}